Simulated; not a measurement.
{"film": "amorphous InGaZnO₄ (cooled at 3 K/ps)", "defect": "an oxygen vacancy", "method": "Plane-wave PAW DFT in VASP 6.6.1, with the potentials In_d, Ga_d_GW, Zn, O and H, at 450 eV, in a periodic amorphous cell of about 72 metal atoms, made self-consistent at the one k-point (¼, ¼, ¼). Each run begins with a rough one in PBEsol, which in a charged cell gives a BRMIX warning, as it starts from neutral atoms. Every run is a single point at a structure that r²SCAN relaxed in our DFT code, in a cell that a learned potential had quenched. A defect's structure is a minimum from a search about one site. It needn't be the lowest there, nor its charge the stable one. The cell has one defect for about 100 O, and a uniform background cancels any charge. Its O are matched to the perfect film's by the least movement, which also names any vacant site, and a distance from the defect is from the nearest of that site and its H. The O K edge is the absorption of X-rays by one O's 1s electron, in the dipole approximation, as the mean of three polarisations. The cell is made self-consistent, without spin, with a whole 1s electron or half of one taken from that O and from the cell, in the meta-GGA r²SCAN or LAK. With that density held, the empty levels are found at four special k-points. A line's energy is its level, plus the cost in total energy of the whole hole in the same functional, plus one constant for each method, which puts crystalline ZnO's highest peak at 537.6 eV, the median of seven published spectra, which span 1.1 eV. Lines are Gaussians, 1 eV wide at half height, and there are no vibrations or excitations of a second electron. Everything is for 528 to 548 eV. The edge is where the cross-section first reaches 0.25 Mb, the mean energy is weighted by it, and a peak is a maximum that stands out by 3% of the highest. An initial-state shift is the depth of r²SCAN's 1s level with no hole, less the mean in the perfect cell. For that, the levels of the half of the atoms that lie furthest from the defect are aligned with the perfect cell's. The O is the hydroxyl's, or at a vacancy the one within 4 Å whose level the vacancy changes most, up or down. It's compared with the O at the same site of the perfect film. A film's spectrum would be the mean over all its O. In, Ga and Zn count as bonded to O within 2.65, 2.35 and 2.5 Å, and to H within 2.45, 2.2 and 2.25, and H to O within 1.3.", "film's_making": "The film is modelled by 8 cubic, periodic and stoichiometric cells of 168 atoms, with no surface and no hydrogen of their own. A learned potential cooled each from a melt, at 3 K/ps from 1,900 to 700 K, at no pressure. r²SCAN relaxed the cells to zero pressure, though a cube keeps a shear stress of about 1 GPa, and aged them: it put a vacancy (neutral, and +2) or a proton at each O, or a hydride beside each metal atom, relaxed, undid that and relaxed again, and kept any form that was over 0.04 eV lower with no O–O or metal–metal bond. A wider search can still find lower ones. A sputtered or ALD film isn't made so, and its structure may differ.", "known_errors": "At three sites in r²SCAN with a whole hole, a 3×3×3 mesh in place of the four k-points changed the cross-section by 1% on average, and moved the edge and peaks by at most 0.1 eV, though a faint peak can come or go. No larger cell was tried, and no second code has repeated a spectrum.", "lab_check": "Six measured peaks of crystalline β-Ga₂O₃, In₂O₃ and Mg(OH)₂ were compared with our nearest ones. On the scale that we had fixed beforehand, from the highest peaks of ZnO and MgO, r²SCAN's with a whole hole were 1.0 eV off on average, or 30% of the peaks' spacing, which misses our bar of 15%. That matched different peaks of MgO, so after seeing the spectra we set the scale here on ZnO alone. On it the miss is 0.5 eV (15%) with a whole hole in either functional, which is no fresh test. Half a hole does as well on the oxides, but gives no separate first peak in the hydroxide. The heights weren't checked, and we found no measured spectrum of a film like these or of a defect.", "series": "O K edges: oxygen vacancies in amorphous InGaZnO₄ (cooled at 3 K/ps)", "cell": {"name": "cell 8, site 166", "atoms_with_no_defect": "In24 Ga24 Zn24 O96", "side_Å": 12.8, "film's_density_g/cm³": 5.88}, "charge": "0", "metals_about_the_vacant_site_in_the_perfect_film": "In3", "atoms_within_4_Å_of_the_defect_or_described_below,_by_their_numbers_in_this_cell,_xyz_in_Å": "the vacant site: 0.00 0.00 0.00; In 12: -0.98 -1.34 -0.09; In 8: -0.89 1.35 1.27; O 130: 1.13 1.89 0.38; In 16: 1.67 0.87 -1.46; O 155: -0.03 0.42 -2.77; Ga 37: 2.22 0.82 1.68; O 153: 0.52 -2.87 0.24; O 127: 1.94 -1.07 2.07; O 88: 0.63 1.04 2.78; O 72: -1.71 2.62 -0.40; O 165: 3.16 0.37 0.07; O 146: -1.11 -2.34 -2.17; O 90: -2.85 -0.24 -1.93; Ga 27: 0.63 -0.69 3.41; Ga 39: -1.44 -0.79 -3.18; Ga 34: 2.07 -2.69 1.22; O 157: -2.80 0.98 2.06; O 139: -1.02 -1.35 3.30; O 113: 2.65 -0.57 -2.66; O 163: 1.10 2.78 -2.36; O 137: -2.19 -3.14 0.26; Ga 24: -0.59 3.42 -1.67", "O": "atom 130", "is": "the most changed O within 4 Å", "neighbours_(and_how_many_O_each_metal_has)": "Ga at 1.88 Å (4 O), Ga at 2.00 Å (5 O), In at 2.18 Å (5 O), In at 2.28 Å (5 O)", "from_the_defect_Å": 2.24, "in_the_perfect_film": "Ga at 1.81 Å (4 O), Ga at 1.94 Å (5 O), In at 2.29 Å (6 O), In at 2.29 Å (6 O)", "moved_from_there_Å": 0.28, "initial-state_shift_in_r²SCAN_eV": 0.61, "of_which_the_change_from_the_perfect_film_eV": 0.85, "absorption_in_the_perfect_film": {"cross-section_in_Mb_at_every_0.5_eV_from_528_eV": {"r²SCAN, whole hole": "0.00 0.00 0.00 0.00 0.00 0.00 0.01 0.04 0.12 0.22 0.38 0.63 0.82 0.85 0.82 0.83 0.80 0.80 0.85 0.97 1.00 0.93 0.87 0.79 0.66 0.54 0.53 0.54 0.50 0.44 0.38 0.34 0.32 0.33 0.34 0.33 0.32 0.32 0.36 0.41 0.41", "r²SCAN, half a hole": "0.00 0.00 0.00 0.00 0.00 0.01 0.04 0.09 0.15 0.25 0.41 0.55 0.64 0.73 0.80 0.78 0.77 0.82 0.94 1.06 1.11 1.12 1.12 1.06 0.85 0.75 0.76 0.72 0.65 0.56 0.48 0.42 0.42 0.42 0.40 0.37 0.36 0.39 0.45 0.47 0.46", "LAK, whole hole": "0.00 0.00 0.00 0.00 0.00 0.00 0.01 0.05 0.13 0.23 0.40 0.63 0.78 0.80 0.79 0.81 0.79 0.78 0.82 0.94 0.96 0.89 0.82 0.75 0.64 0.52 0.51 0.52 0.48 0.43 0.37 0.34 0.32 0.32 0.33 0.32 0.32 0.32 0.35 0.40 0.40"}, "peaks_in_eV_(and_Mb)": {"r²SCAN, whole hole": "534.3 (0.86), 537.8 (1.01)", "r²SCAN, half a hole": "535.1 (0.80), 539.0 (1.12)", "LAK, whole hole": "535.5 (0.81), 537.8 (0.97)"}, "edge_eV": {"r²SCAN, whole hole": 532.61, "r²SCAN, half a hole": 532.51, "LAK, whole hole": 532.57}, "mean_energy_eV": {"r²SCAN, whole hole": 538.97, "r²SCAN, half a hole": 539.33, "LAK, whole hole": 538.96}}, "absorption_with_the_defect": {"cross-section_in_Mb_at_every_0.5_eV_from_528_eV": {"r²SCAN, whole hole": "0.00 0.00 0.00 0.00 0.00 0.00 0.02 0.11 0.26 0.35 0.43 0.69 1.05 1.08 0.80 0.68 0.78 0.86 0.85 0.81 0.87 0.90 0.80 0.70 0.63 0.51 0.42 0.43 0.45 0.40 0.36 0.35 0.34 0.32 0.31 0.32 0.33 0.33 0.30 0.32 0.37", "r²SCAN, half a hole": "0.00 0.00 0.00 0.00 0.00 0.01 0.07 0.20 0.33 0.36 0.43 0.63 0.87 0.96 0.85 0.79 0.87 0.95 0.95 0.98 1.06 1.03 0.99 0.99 0.87 0.67 0.60 0.60 0.54 0.46 0.45 0.42 0.39 0.37 0.38 0.38 0.37 0.34 0.35 0.39 0.45", "LAK, whole hole": "0.00 0.00 0.00 0.00 0.00 0.00 0.03 0.14 0.26 0.34 0.43 0.71 1.02 0.99 0.73 0.65 0.77 0.84 0.82 0.78 0.83 0.86 0.76 0.67 0.60 0.50 0.40 0.40 0.43 0.39 0.35 0.35 0.34 0.32 0.30 0.31 0.32 0.32 0.30 0.32 0.37"}, "peaks_in_eV_(and_Mb)": {"r²SCAN, whole hole": "534.3 (1.13), 536.7 (0.86), 538.3 (0.90), 541.9 (0.45)", "r²SCAN, half a hole": "534.4 (0.97), 538.1 (1.06)", "LAK, whole hole": "534.2 (1.06), 536.6 (0.84), 538.3 (0.87), 542.0 (0.43)"}, "edge_eV": {"r²SCAN, whole hole": 531.98, "r²SCAN, half a hole": 531.66, "LAK, whole hole": 531.94}, "mean_energy_eV": {"r²SCAN, whole hole": 538.59, "r²SCAN, half a hole": 538.83, "LAK, whole hole": 538.6}}, "change_from_the_perfect_film_eV": {"edge": {"r²SCAN, whole hole": -0.63, "r²SCAN, half a hole": -0.84, "LAK, whole hole": -0.63}, "mean energy": {"r²SCAN, whole hole": -0.37, "r²SCAN, half a hole": -0.5, "LAK, whole hole": -0.36}}, "run_times": ["r²SCAN ground state, with core levels and field gradients, in VASP, 2 runs (167 to 168 atoms): 675 to 799 s each on 16 vCPUs (AMD EPYC, Intel Xeon).", "r²SCAN single point with a core hole, and its absorption at that density, in VASP, 2 runs (167 to 168 atoms): 1,469 to 1,860 s each on 16 vCPUs (AMD EPYC, Intel Xeon).", "r²SCAN single point with half a core hole, and its absorption at that density, in VASP, 2 runs (167 to 168 atoms): 1,487 to 1,964 s each on 16 vCPUs (AMD EPYC, Intel Xeon).", "LAK single point with a core hole, and its absorption at that density, in VASP, 2 runs (167 to 168 atoms): 1,832 to 2,313 s each on 16 vCPUs (AMD EPYC, Intel Xeon).", "LAK ground state, with core levels and field gradients, in VASP, 2 runs (167 to 168 atoms): 456 to 767 s each on 16 vCPUs (AMD EPYC)."]}